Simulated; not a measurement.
{"formula": "MnInHfS3", "space_group": "Cmcm", "property": "relaxed structure and formation energy", "method": {"name": "r²SCAN", "program": "dft", "known_error": "On magnetic metals in our tests, it missed measured formation enthalpies by 0.08 eV per atom and volumes by 2% on average. Its competing phases and elements may have used any of our builds. Put on one zero, their energies agreed within 0.13 meV per atom in nine of ten, but about one magnetic run in fifty ended in another state."}, "notes": ["The values with spin–orbit coupling rest on a further run, with no atom moved and the spins started along c. All the others leave it out.", "The hull is built from a list of measured and predicted phases of these elements, in the same method. Most of those were relaxed by a learned potential and then loosely by DFT, which in a few left the potential's cell as it was.", "In our tests the cohesive energies of 22 transition metals missed by 0.4 eV per atom on average, and a compound carries its elements' errors in proportion.", "The states at the Fermi level are averaged over about 0.1 eV.", "A label such as S1 counts that element's sites, in the structure's order.", "Our list of phases has no other structure of this formula, so none was compared.", "Without a U, r²SCAN can turn an insulating sulfide or selenide with moments into a metal, as r²SCAN did GaV₄S₈ in our tests, though most such metals had no gap in HSE06 either.", "r²SCAN can give a metal moments that are too large, or that the real one lacks, and can choose the wrong order."], "caution": "Some of these results are doubtful; see the notes after them.", "structure": {"cell": {"a": 3.637, "b": 13.741, "c": 10.045}, "sites": [["Mn", "4c", 0, 0.4069, 0.25], ["In", "4c", 0, 0.7282, 0.25], ["Hf", "4a", 0, 0, 0], ["S", "4c", 0, 0.0295, 0.25], ["S", "8f", 0, 0.37, 0.0189]], "relaxed_in": "r²SCAN", "before_relaxation": {"source": "a calculated one from the Open Quantum Materials Database", "space_group": "Cmcm", "cell": {"a": 3.69, "b": 14.012, "c": 9.848}, "sites": [["Mn", "4c", 0, 0.4487, 0.25], ["In", "4c", 0, 0.7427, 0.25], ["Hf", "4a", 0, 0, 0], ["S", "4c", 0, 0.0563, 0.25], ["S", "8f", 0, 0.3742, 0.0384]]}}, "values": {"formation_energy_eV_per_atom": -1.154, "energy_above_hull_meV_per_atom": 121, "cohesive_energy_eV_per_atom": 4.63, "band_gap_eV": 0.0, "states_at_fermi_level_per_eV_per_atom": 0.29, "unenhanced_sommerfeld_coefficient_mJ_per_K2_per_mol_of_atoms": 0.69, "density_g_per_cm3": 5.88, "volume_Å3_per_atom": 20.92, "magnetic_order": "antiferromagnetic", "kind_of_order_is_decided_in_this_method": true, "net_moment_μB_per_formula_unit": 0.0, "formation_energy_with_spin_orbit_eV_per_atom": -1.151, "band_gap_with_spin_orbit_eV": 0.0, "states_at_fermi_level_with_spin_orbit_per_eV_per_atom": 0.29, "dimensions_of_bonding": 3, "is_polar": false, "nearest_neighbours_Å": {"Mn–S": 2.38, "Hf–S": 2.54, "In–S": 3.02}, "neighbours": {"Mn": "4 S (2 at 2.38 and 2 at 2.48 Å), 2 In at 3.06 Å and 4 Hf at 3.35 Å", "In": "8 S (2 at 3.02, 2 at 3.28 and 4 at 3.53 Å), 2 Mn at 3.06 Å and 2 In at 3.64 Å [1 more S at 4.14 Å]", "Hf": "6 S (2 at 2.54 and 4 at 2.56 Å), 4 Mn at 3.35 Å and 2 Hf at 3.64 Å [HfS₆ octahedron]", "S1": "2 Mn at 2.48 Å, 2 Hf at 2.54 Å and 2 In at 3.28 Å", "S2": "1 Mn at 2.38 Å, 2 Hf at 2.56 Å and 3 In (1 at 3.02 and 2 at 3.53 Å)"}, "shortest_distances_of_other_pairs_Å": {"Mn–Mn": 3.64}, "lowest_mixture_of_other_formulas": [{"formula": "HfS2", "space_group": "P-3m1", "share_of_atoms": 0.5, "formation_energy_eV_per_atom": -1.804, "structure_is_from": "the Materials Project"}, {"formula": "MnS", "space_group": "F-43m", "share_of_atoms": 0.333, "formation_energy_eV_per_atom": -1.12, "structure_is_from": "the Materials Project"}, {"formula": "In", "share_of_atoms": 0.167}], "energy_above_that_mixture_meV_per_atom": 121}, "notes_on_the_results": {"notes": ["DFT reaches this structure both by itself and after a learned potential has taken the relaxation's first steps. No distortion of lower symmetry was looked for, except any that an order of spins or orbitals brings, so the crystal may be unstable against one.", "The crystal's relaxation moved far from the starting structure.", "Through its 4 S, Mn shares edges with 3 In and 4 Hf, and corners with 2 Mn (Mn–S–Mn 94°) and 4 In. Through its 8 S, In shares faces with 2 In, edges with 3 Mn, 4 In and 6 Hf, and corners with 4 Mn and 4 Hf. Through its 6 S, Hf shares edges with 4 Mn, 6 In and 2 Hf, and corners with 4 In and 2 Hf (Hf–S–Hf 162°).", "The formation energy is relative to antiferromagnetic δ-Mn (lower in r²SCAN than its usual form), tetragonal In, hcp Hf and orthorhombic S₈.", "The MnS in the mixture lies 45 meV per atom below its usual form, which is in space group Fm-3m (COD 9008675).", "Its electrons could fill whole bands, but these overlap the next by at least 1.12 eV."]}, "run_times": {"relaxation_and_ground_state": ["The learned potential PET-OMat, first guess at the structure, which DFT may not use (12 atoms): 9 s on 4 vCPUs (AMD EPYC).", "r²SCAN single point, 2 runs (12 atoms, spin-polarised): 13 s (40 k-points) and 14 s (48 k-points) on 4 vCPUs (AMD EPYC).", "r²SCAN single point, 18 runs (spin-polarised, light settings): from 10 s (12 atoms, 180 k-points) to 58 s (48 atoms, 48 k-points) on 16 vCPUs (AMD EPYC), summing to 6.9 min.", "r²SCAN relaxation, 7 runs (spin-polarised): from 14 s (12 atoms, 81 k-points, 5 steps) to 45 s (24 atoms, 216 k-points, 5 steps) on 16 vCPUs (AMD EPYC), summing to 3.5 min.", "r²SCAN single point with band energies (24 atoms, 216 k-points, bands at 120 k-points, spin-polarised): 99 s on 16 vCPUs (AMD EPYC).", "r²SCAN single point with density of states (24 atoms, 48 k-points, 384-point k-mesh for the density of states, spin-polarised): 41 s on 16 vCPUs (AMD EPYC).", "r²SCAN+SOC single point with density of states (24 atoms, 48 k-points, 384-point k-mesh for the density of states): 2.1 min on 16 vCPUs (AMD EPYC).", "Together these used 4.0 vCPU-hours."]}}